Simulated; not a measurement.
{"formula": "BaPtAgBi2", "space_group": "P4/nmm", "property": "plasma frequency and Fermi velocity", "method": {"name": "r²SCAN+rVV10", "program": "The DFT code and BoltzTraP2 26.3.1", "known_error": "In our tests on 28 metals, its plasma frequencies missed the measured ones by 13% in the median and were mostly too high, most of all in the magnets Fe and FeSn, at 1.7 and 2.6 times the measured."}, "notes": ["BoltzTraP2 interpolated the bands from 1530 irreducible k-points. The sums over the Fermi surface are at 300 K, without spin–orbit coupling. The plasma frequency is Drude's, unscreened. All electrons are taken to have one mean free path λ, which isn't calculated. Correlations that make electrons heavier are left out."], "values": {"plasma_frequency_eV": 3.51, "rms_fermi_velocity_1e5_m_per_s": 6.91, "resistivity_times_mean_free_path_1e-16_ohm_m2": 28.5, "lowest_plasma_frequency_eV": 2.49, "highest_plasma_frequency_eV": 3.93, "resistivity_times_mean_free_path_along_best_axis_1e-16_ohm_m2": 23.2, "resistivity_times_mean_free_path_along_worst_axis_1e-16_ohm_m2": 52.6}, "structure": {"origin_choice": 2, "cell": {"a": 4.915, "c": 11.289}, "sites": [["Ba", "2c", 0.25, 0.25, 0.2516], ["Pt", "2c", 0.25, 0.25, 0.617], ["Ag", "2a", 0.75, 0.25, 0], ["Bi", "2b", 0.75, 0.25, 0.5], ["Bi", "2c", 0.25, 0.25, 0.8592]], "relaxed_in": "r²SCAN+rVV10", "starting_structure": "a calculated one from the Open Quantum Materials Database"}, "ground_state": {"method": "r²SCAN+rVV10", "program": "dft", "energy_above_hull_meV_per_atom": 0, "magnetic_order": "none"}, "notes_on_the_results": {"notes": ["The plasma frequency is 3.93 eV in the ab plane and 2.49 along c, with a root mean square of 3.51. On their own k-mesh, these sums have 0.27 states per eV and atom at the Fermi level.", "The resistivity times λ is 23.2 × 10⁻¹⁶ Ω m² in the ab plane and 52.6 along c, with a harmonic mean of 28.5.", "The remaining notes are on the crystal's structure and ground state.", "The crystal's relaxation began in space group P2_1/m with 10 atoms in the primitive cell, and ended within 0.03 Å of the higher symmetry of space group P4/nmm."]}, "run_times": {"this_property": ["r²SCAN+rVV10 single point with band energies, 8 runs (10 atoms, 168 k-points): from 16 s (bands at 82 k-points) to 43 s (bands at 320 k-points) on 16 vCPUs (AMD EPYC), summing to 3.9 min.", "BoltzTraP2, band interpolation and Boltzmann transport, 4 runs (10 atoms): from 5 s (4 bands, 82 irreducible k-points) to 17 s (5 bands, 1,530 irreducible k-points) on 4 vCPUs (AMD EPYC), summing to 33 s.", "Together these used 64 vCPU-minutes."]}}